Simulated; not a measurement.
{"formula": "V2CrCo3", "space_group": "Cmmm", "property": "relaxed structure and formation energy", "method": {"name": "r²SCAN", "program": "dft", "known_error": "On magnetic metals in our tests, it missed measured formation enthalpies by 0.08 eV per atom and volumes by 2% on average. Its competing phases and elements may have used any of our builds. Put on one zero, their energies agreed within 0.13 meV per atom in nine of ten, but about one magnetic run in fifty ended in another state."}, "notes": ["A learned potential took the relaxation's first steps, and DFT finished it. No distortion of lower symmetry was looked for, except any that an order of spins or orbitals brings, so the crystal may be unstable against one.", "The hull is built from a list of measured and predicted phases of these elements, in the same method. Most of those were relaxed by a learned potential and then loosely by DFT, which in a few left the potential's cell as it was.", "In our tests the cohesive energies of 22 transition metals missed by 0.4 eV per atom on average, and a compound carries its elements' errors in proportion.", "The states at the Fermi level are averaged over about 0.1 eV.", "A label such as Co1 counts that element's sites, in the structure's order.", "The formation energy is relative to bcc V, antiferromagnetic bcc Cr and ferromagnetic fcc Co (lower in r²SCAN than its usual form).", "Our list of phases has no other structure of this formula, so none was compared.", "r²SCAN puts the magnetic metals Cr, Fe and Co too low in energy beside many of their compounds, so one that has been made can seem unstable, most of all where that element is among its competing phases. In our tests, the formation energies of CoSb, Co₂P, Zr₂Co, HfCo₂, FeGe, FeSi and Cr₃Si lay about 0.1 to 0.2 eV per atom above measured ones, but those of Pt's alloys with Cr or Fe (CrPt₃, FePt, FePt₃ and Fe₃Pt) lay about as far below.", "r²SCAN can give a metal moments that are too large, or that the real one lacks, and can choose the wrong order."], "caution": "Some of these results are doubtful; see the notes after them.", "values": {"formation_energy_eV_per_atom": -0.055, "energy_above_hull_meV_per_atom": 48, "cohesive_energy_eV_per_atom": 4.56, "band_gap_eV": 0.0, "states_at_fermi_level_per_eV_per_atom": 0.94, "unenhanced_sommerfeld_coefficient_mJ_per_K2_per_mol_of_atoms": 2.23, "density_g_per_cm3": 7.66, "volume_Å3_per_atom": 11.94, "magnetic_order": "antiferromagnetic", "kind_of_order_is_decided_in_this_method": true, "net_moment_μB_per_formula_unit": 0.0, "dimensions_of_bonding": 3, "is_polar": false, "nearest_neighbours_Å": {"V–Co": 2.45, "Cr–Co": 2.5}, "neighbours": {"V": "8 Co (4 at 2.45 and 4 at 2.51 Å), 2 Cr at 2.84 Å and 4 V (2 at 2.91 and 2 at 2.92 Å)", "Cr": "8 Co (4 at 2.50 and 4 at 2.55 Å), 4 V at 2.84 Å and 2 Cr at 2.91 Å", "Co1": "4 V at 2.45 Å, 4 Cr at 2.50 Å and 6 Co (2 at 2.91 and 4 at 2.92 Å)", "Co2": "6 V (2 at 2.45 and 4 at 2.51 Å), 2 Cr at 2.55 Å and 6 Co (2 at 2.76, 2 at 2.91 and 2 at 2.92 Å)"}, "lowest_mixture_of_other_formulas": [{"formula": "VCo", "space_group": "Pm-3m", "share_of_atoms": 0.667, "formation_energy_eV_per_atom": -0.155, "structure_is_from": "the Materials Project"}, {"formula": "Co", "share_of_atoms": 0.167}, {"formula": "Cr", "share_of_atoms": 0.167}], "energy_above_that_mixture_meV_per_atom": 48}, "structure": {"cell": {"a": 4.077, "b": 12.085, "c": 2.909}, "sites": [["V", "4i", 0, 0.3367, 0], ["Cr", "2a", 0, 0, 0], ["Co", "2c", 0.5, 0, 0.5], ["Co", "4j", 0, 0.1731, 0.5]], "relaxed_in": "r²SCAN", "before_relaxation": {"source": "a calculated one from the Alexandria database", "space_group": "Cmmm", "cell": {"a": 3.605, "b": 10.831, "c": 3.513}, "sites": [["V", "4i", 0, 0.3406, 0], ["Cr", "2a", 0, 0, 0], ["Co", "2c", 0.5, 0, 0.5], ["Co", "4j", 0, 0.1655, 0.5]]}}, "notes_on_the_results": {"notes": ["The crystal's relaxation moved far from the starting structure."]}, "run_times": {"relaxation_and_ground_state": ["The learned potential PET-OMat, first guess at the structure, which DFT may not use (6 atoms): 11 s on 4 vCPUs (Intel Xeon).", "r²SCAN single point, 3 runs (6 atoms, spin-polarised): from 97 s (160 k-points) to 3.2 min (480 k-points, light settings) on 4 vCPUs, summing to 7.8 min.", "r²SCAN relaxation, 4 runs (spin-polarised): from 10 s (6 atoms, 560 k-points, 4 steps) to 33 s (6 atoms, 576 k-points, 13 steps) on 16 vCPUs (AMD EPYC), summing to 84 s.", "r²SCAN single point, 23 runs: from 7 s (6 atoms, 432 k-points, light settings) to 27 s (12 atoms, 216 k-points, spin-polarised, light settings) on 4 vCPUs, summing to 6.7 min.", "r²SCAN single point, 3 runs (12 atoms, spin-polarised): from 16 s to 21 s (both of those: 240 k-points, light settings) on 16 vCPUs (AMD EPYC), summing to 57 s.", "r²SCAN single point with band energies (12 atoms, 594 k-points, bands at 276 k-points, spin-polarised): 30 s on 16 vCPUs (AMD EPYC).", "Together these used 1.7 vCPU-hours."]}}